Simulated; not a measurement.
{"formula": "Li5SbS4Cl2", "space_group": "Amm2", "property": "orbital make-up of the electronic states", "method": {"name": "r²SCAN, with Löwdin's projections of the states", "program": "our DFT code", "known_error": "In our tests on 61 crystals, our DFT code and VASP agreed within 0.05 eV on a centre and 1 point on a share nine times in ten, but another choice of orbitals often changes a share by 10 to 60% of itself, and typically moves a centre by 0.1 eV, or by 0.3 for an early metal's d and 0.7 for a metal's p."}, "notes": ["Our DFT code projects the states on free atoms' orbitals, made orthogonal by Löwdin's method, and our own script averages over energy, so counts and shares are approximate.", "A shell's centre is the mean energy of the middle 80% of its filled states, over all its element's atoms, and its marks are the means around their 10% and 90% points. Its count includes its share of the bonds, so a formally empty shell has one too.", "Energies are from the valence-band top, and states are counted down to −17 eV. A shell may have gaps between its marks, so its centre is a mean and needn't be a level. Weight in a distant band can pull a mark far out, and the centre too.", "The shares of the highest filled and the lowest empty state are means over any states that are degenerate with them. Those within 0.3 eV can differ, since a flatter band nearby can outweigh that state.", "The rest of the states lies in shells that aren't named, such as most elements' outer s, or in no orbital, as between the atoms. Most metals' empty p shells aren't projected on, so their neighbours' counts and shares take in part of that weight.", "These states are calculated without spin–orbit coupling, which would split Sb 5p.", "The remaining notes are on the crystal's structure and ground state.", "The gap in r²SCAN is typically 20 to 30% too narrow, by our tests."], "structure": {"cell": {"a": 7.339, "b": 10.813, "c": 6.045}, "sites": [["Li", "2a", 0, 0, 0], ["Li", "8f", 0.2457, 0.1926, 0.4925], ["Sb", "2b", 0.5, 0, 0.9486], ["S", "4c", 0.2403, 0, 0.7231], ["S", "4e", 0.5, 0.1759, 0.177], ["Cl", "4d", 0, 0.1754, 0.2254]], "relaxed_in": "r²SCAN", "starting_structure": "a calculated one, made by putting other elements into a structure from the Materials Project or the Crystallography Open Database and relaxing it with the learned potential PET-OMat"}, "values": {"filled_shells": {"Sb 5s": {"electrons_per_atom": 1.3, "centre_eV": -10.17, "lower_mark_eV": -13.5, "upper_mark_eV": -7.2}, "Sb 5p": {"electrons_per_atom": 2.5, "centre_eV": null, "lower_mark_eV": null, "upper_mark_eV": -2.6}, "S 3p": {"electrons_per_atom": 4.9, "centre_eV": -1.54, "lower_mark_eV": -4.1, "upper_mark_eV": -0.4}, "Cl 3p": {"electrons_per_atom": 5.8, "centre_eV": -2.39, "lower_mark_eV": -3.2, "upper_mark_eV": -1.3}}, "shares_within_0.3_eV_of_the_valence_band_top_percent": {"S 3p": 95, "Cl 3p": 1, "Sb 5p": 1, "the rest": 3}, "shares_within_0.3_eV_of_the_conduction_band_bottom_percent": {"S 3p": 60, "Sb 5s": 28, "Sb 5p": 1, "Cl 3p": 1, "the rest": 10}, "shares_of_the_highest_filled_state_percent": {"S 3p": 96, "Cl 3p": 1, "Sb 5p": 1, "the rest": 2}, "shares_of_the_lowest_empty_state_percent": {"S 3p": 61, "Sb 5s": 30, "Cl 3p": 1, "the rest": 8}}, "ground_state": {"method": "r²SCAN", "program": "our DFT code", "energy_above_hull_meV_per_atom": 21, "magnetic_order": "none"}, "notes_on_the_results": {"notes": ["Part of Sb 5p lies far down, among the s bands, which pull its lower mark down to −11.8 eV, and can pull its centre too, which comes out at −5.54 eV, so neither is given as a value."]}, "run_times": {"this_property": ["Our DFT code, r²SCAN single point with density of states (12 atoms, 100 k-points, 968-point k-mesh for the density of states): 26 s on 16 vCPUs (Intel Xeon)."]}}